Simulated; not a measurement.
{"formula": "LaRu4Sb12", "space_group": "Im-3", "property": "relaxed structure and ground state", "method": {"name": "HSEsol", "program": "dft", "in_general": "The crystal is relaxed with density functional theory in a plane-wave PAW code, using HSEsol, a hybrid of PBEsol with a quarter of exact exchange at short range, with spin. DFT starts from a learned potential's guess (PET-MAD or PET-OMat) where that lies near the starting structure, and from the starting structure too where the guess goes far. A few collinear magnetic orders are tried wherever a moment survives, and the relaxation keeps the starting symmetry unless such an order lowers it. All this is at 0 K, for perfectly ordered crystals, without zero-point energy, spin–orbit coupling, a Hubbard U or long-range dispersion forces. Here r²SCAN relaxes each crystal first and searches its magnetic orders. HSEsol then relaxes it again on a coarser k-mesh, and its energy is corrected to the usual mesh by the change that r²SCAN shows between the two. In HSE06, where we tested it, that leaves an error of about 2 meV per atom in an insulator, and up to 20 in a metal. Where both functionals give a crystal no moments and a gap of over 0.15 eV, and r²SCAN shows that the coarser mesh displaces its structure, that is corrected in the same way.", "caveats": ["HSEsol keeps HSE06's screening length, which HSE06's authors chose partly by its agreement with 13 solids' measured band gaps."]}, "notes": ["HSEsol began from r²SCAN's result, and ran on a coarser k-mesh. Its energy is corrected to the usual mesh by the change that r²SCAN shows between the two, which in a metal leaves it uncertain by 5 to 20 meV per atom."], "values": {"volume_Å3_per_atom": 22.92, "density_g_per_cm3": 8.54, "formation_energy_eV_per_atom": -0.523, "band_gap_eV": 0.0, "magnetic_order": "none"}, "structure": {"cell": {"a": 9.202}, "sites": [["La", "2a", 0, 0, 0], ["Ru", "8c", 0.25, 0.25, 0.25], ["Sb", "24g", 0, 0.1583, 0.3417]], "relaxed_in": "HSEsol", "starting_structure": "a calculated one from the Materials Project", "before_relaxation": {"space_group": "Im-3", "cell": {"a": 9.337}, "sites": [["La", "2a", 0, 0, 0], ["Ru", "8c", 0.25, 0.25, 0.25], ["Sb", "24g", 0, 0.1586, 0.3412]]}}, "notes_on_the_results": {"notes": ["Relaxed LaRu₄Sb₁₂: space group Im-3, 17 atoms in the primitive cell, 22.92 Å³ per atom, 8.54 g/cm³", "Neighbours: La has 12 Sb at 3.47 Å. Ru has 6 Sb at 2.59 Å [octahedron, angles 84 to 96°]. Sb has 2 Ru at 2.59 Å (125° apart), 2 Sb at 2.91 Å and 1 La at 3.47 Å. The shortest La–Ru distance is 3.98 Å.", "Formation energy: −0.523 eV per atom, from double hcp La (space group P6_3/mmc), hcp Ru (space group P6_3/mmc) and rhombohedral Sb (space group R-3m).", "Magnetism: no moments. No lower state with moments came from a search in r²SCAN, or from a start with high spins in HSEsol.", "r²SCAN had relaxed the crystal to 23.94 Å³ per atom.", "Band gap (HSEsol): none, so it is a metal."]}, "run_times": {"this_calculation": ["r²SCAN single point, 6 runs (17 atoms): from 6 s (3×3×3 k-mesh) to 21 s (5×5×5 k-mesh, spin-polarised, light settings) on 4 vCPUs, summing to 90 s.", "r²SCAN relaxation (17 atoms, 5×5×5 k-mesh, 5 steps): 12 s on 16 vCPUs (AMD EPYC).", "HSEsol single point, 3 runs (17 atoms, 3×3×3 k-mesh): from 94 s to 4.1 min (spin-polarised) on 16 vCPUs, summing to 7.4 min.", "HSEsol relaxation (17 atoms, 3×3×3 k-mesh, 6 steps): 6.2 min on 16 vCPUs (AMD EPYC).", "Together these used 3.8 vCPU-hours."]}}